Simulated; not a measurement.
{"defect": "H in place of O", "stack": "amorphous HfO₂ between TaN(001) electrodes with 4.8 more O per nm²", "series": ["H in place of O, in a stack of amorphous HfO₂ between TaN(001) electrodes with 4.8 more O per nm², by its depth", "Impurities in place of O at interface 1, in a stack of amorphous HfO₂ between TaN(001) electrodes with 4.8 more O per nm², by the element", "H in place of O at the interface, for amorphous HfO₂ between electrodes, by the electrode"], "model": "The clean cell has 313 atoms and an area of 126 Å², with sides of 11.2 and 11.2 Å. It repeats the electrode and the oxide with no vacuum, so it's a shorted capacitor with two interfaces, whose outer planes of metal are 19.8 Å apart. The electrode is 5 atomic planes of stoichiometric rock-salt TaN(001). It has r²SCAN's lattice. The oxide has 6 O atoms beyond its formula for each interface. So thin a glass lies partly in layers along the electrodes. The learned potential PET-MAD melted the oxide and cooled it over 19 ps to its bulk's density, with springs that kept the electrode whole and the layers from mixing. r²SCAN took the lowest of 3 such stacks, tried 14 local disturbances on it (none of the last round lowered it by over 0.06 eV), and relaxed its atoms and period. It is one model, and a real interface has many structures. A barrier comes from a straight line through the oxide's inner potentials, extended towards the metal, though in a glass they can bend. ", "method": "Plane-wave PAW DFT, with waves that fade out about a cutoff of 510 eV and end at 561, a shifted 2×2×1 k-mesh and 0.2 eV of Gaussian smearing, extrapolated to none. The meta-GGA r²SCAN relaxed all the atoms. The screened hybrid HSE06, the meta-GGA LAK and the GGA PBEsol are single points on its structures. Each functional's last run had a search for lower electronic states, and a free spin unless a note says otherwise. A hybrid gives the oxide the widest gap of these, and is the least suited to the metal. The learned potential PET-MAD relaxed 38 starts at this site. r²SCAN relaxed 3 of the resulting forms. Before r²SCAN's lowest form was chosen, another learned potential relaxed 64 distortions of the best so far, and r²SCAN relaxed 1 of the new forms that it gave. The lattice is the clean stack's. Every formation energy includes r²SCAN's step to a 4×4×1 mesh, which is +0.01 eV. The oxide's band edges are its bulk's in the same functional, lined up by the potential at its inner atoms. A glass's lie in the tails of its bands. The cell is neutral, so any charge on the defect comes from the electrodes, whose Fermi level sets it. Every value is for this cell's 8.0 × 10¹³ defects per cm², with no correction to a lone defect. Inside the oxide that density favours smaller charges, lowers a positive defect's levels and raises a negative one's. No value has vibrations or temperature.", "known_errors": "Against 10 measured barriers for electrons, in stacks with stoichiometric interfaces, HSE06 was 1.34 eV off on average (42% of their size), mostly too low. That failed our check, as it did no better between like cases than predicting no change. Against 8 measured barriers for electrons, in stacks with oxidised interfaces, HSE06 was 0.80 eV off on average (25% of their size), mostly too low. That failed our check, as it did no better between like cases than predicting no change. A defect's shift of the barrier had the measured sign in 9 of 9 cases in HSE06, as a median over sites, though 7 of those medians were under 0.1 eV. No formation energy or size of a shift was checked. Where this model's barriers differ from a real gate's, a defect inside the oxide can take another charge there, and its energy differs by about its charge times that. In r²SCAN, doubling the cell's area (at one k-point) lowered the formation energies of charged defects inside the oxide by 0.07 to 0.21 eV in HfO₂ (four cases, averaging 3.5% of their mean size) and by 0.4 to 0.5 eV in SiO₂ (three, 23%). It moved two in amorphous Al₂O₃ by −0.1 and +0.7 eV, the second of which had rebuilt the small cell's glass, and two at an interface by up to 0.06 eV. A harder search, from other random starts, agreed within 0.02 eV in 22 of 23 sampled cases, and lowered one O vacancy in a glass by 1.4 eV (23%). Both used only PET-MAD. Further starts from another learned potential lowered 5 of 50 cases by over 0.1 eV, by a median of 0.4 eV (19%) and up to 4.8, and the method says whether this case had those. No search annealed, so a lower form can still be missed, above all in a glass.", "notes": ["In r²SCAN O243 has left its own site and taken the O's, so the values include that move."], "conventions": "A formation energy exchanges atoms with H₂ molecules and O₂ molecules. Edges and peaks count from the Fermi level, and the near atoms' places from the defect, with z rising through the oxide from interface 1 to 2. The barrier runs from the Fermi level to the oxide's conduction edge. The bands' shift fades towards a far electrode because the two are shorted. The barrier's shift follows that of the bands back to the nearer interface, and a positive one raises the electrode's effective work function. A peak is one in the density of Kohn–Sham states on the oxide's atoms near the defect, between −5 and +2.8 eV, and isn't a charge transition level. An orbital of both spins that lay wholly on those atoms would count as two states.", "the_site_in_the_clean_stack_in_r²SCAN": [{"atom": "O263", "bonds_angstrom": ["Ta 2.07", "Hf 2.12", "Hf 2.13"], "bader_charge": -1.33}], "electron_barrier_of_the_clean_interface_eV": {"HSE06": 1.71, "LAK": 1.32, "r²SCAN": 1.32, "PBEsol": 1.1}, "agreement_of_the_functionals": {"formation_energy": "the same sign in all, with a spread of 0.25 eV, or 7% of its mean size", "shift_of_the_barrier": "the same sign in all, with a spread of 0.01 eV, or 13% of its mean size"}, "relaxed_structure": {"r²SCAN": {"bonds_angstrom": {"H314": {"Ta116": 1.88, "Hf173": 2.03}}, "new_bonds_between_host_atoms_angstrom": {"N122–Hf189": 2.51, "Ta126–O243": 2.08, "Hf223–O302": 2.1, "O243–Hf270": 2.12, "Hf292–O307": 2.41}, "broken_bonds_angstrom": {"Ta116–O243": 3.58, "Ta129–O302": 2.99, "Hf173–O243": 3.74}, "largest_move_of_a_host_atom_angstrom": {"within 5 Å": 2.72, "beyond": 0.22}, "near_atoms_angstrom": {"H314": [0.0, 0.0, 0.0], "Ta116": [0.26, -1.14, -1.47], "Hf173": [-1.11, 0.5, 1.63], "O302": [0.62, -2.06, 0.34], "N106": [-0.34, 0.99, -1.99], "O217": [-2.49, 0.1, 0.0], "O138": [0.82, -0.31, 2.39], "O176": [-1.07, 2.31, 0.54], "O243": [2.24, 1.33, 0.19], "Hf189": [2.36, -0.61, 1.01], "Ta126": [1.9, 1.19, -1.86], "N122": [2.37, -1.06, -1.46], "O198": [-1.79, -1.44, 2.07], "Ta117": [-2.48, 0.39, -1.99], "O197": [0.79, 2.22, 2.33], "Ta109": [-0.76, 2.99, -1.23], "N112": [-2.0, -1.69, -2.09]}}}, "other_minima_without_the_electronic_search": {"r²SCAN": [{"eV_higher": 0.25, "bonded_to": "one O"}, {"eV_higher": 0.5, "bonded_to": "one O"}, {"eV_higher": 0.53, "bonded_to": "one N and one Ta"}]}, "electrons": {"HSE06": {"oxide_edges_nearest_the_defect_in_the_clean_stack_eV": {"valence": -3.84, "conduction": 1.71}, "those_edges_as_the_layer_of_defects_shifts_them_eV": {"valence": -3.78, "conduction": 1.78}, "peaks_that_it_adds_in_that_gap": [{"eV": -3.32, "state": "filled", "states_on_the_near_atoms": 0.9, "mostly_on": ["H314", "O302"]}], "bader_electrons_gained_by_the_electrode": 0.66, "bader_charges": {"H314": -0.53, "Ta116": 2.24, "Hf173": 2.75}, "their_changes_from_the_clean_stack": {"Ta116": -0.27, "Hf173": -0.05}, "spin_on_the_near_atoms_muB": 0.0, "shift_of_the_oxide's_bands_eV_by_distance_from_that_interface": {"5 Å": 0.07, "8 Å": 0.06, "10 Å": 0.06, "13 Å": 0.04, "16 Å": 0.03}}, "LAK": {"oxide_edges_nearest_the_defect_in_the_clean_stack_eV": {"valence": -3.26, "conduction": 1.32}, "those_edges_as_the_layer_of_defects_shifts_them_eV": {"valence": -3.2, "conduction": 1.38}, "peaks_that_it_adds_in_that_gap": [{"eV": -2.91, "state": "filled", "states_on_the_near_atoms": 0.5, "mostly_on": ["H314", "O302"]}], "bader_electrons_gained_by_the_electrode": 0.63, "bader_charges": {"H314": -0.56, "Ta116": 2.3, "Hf173": 2.76}, "their_changes_from_the_clean_stack": {"Ta116": -0.26, "Hf173": -0.04}, "spin_on_the_near_atoms_muB": 0.0, "shift_of_the_oxide's_bands_eV_by_distance_from_that_interface": {"5 Å": 0.06, "8 Å": 0.06, "10 Å": 0.05, "13 Å": 0.04, "16 Å": 0.03}}, "r²SCAN": {"oxide_edges_nearest_the_defect_in_the_clean_stack_eV": {"valence": -3.12, "conduction": 1.32}, "those_edges_as_the_layer_of_defects_shifts_them_eV": {"valence": -3.07, "conduction": 1.38}, "peaks_that_it_adds_in_that_gap": [{"eV": -2.73, "state": "filled", "states_on_the_near_atoms": 0.7, "mostly_on": ["O302", "H314"]}], "bader_electrons_gained_by_the_electrode": 0.63, "bader_charges": {"H314": -0.53, "Ta116": 2.21, "Hf173": 2.71}, "their_changes_from_the_clean_stack": {"Ta116": -0.27, "Hf173": -0.05}, "spin_on_the_near_atoms_muB": 0.0, "shift_of_the_oxide's_bands_eV_by_distance_from_that_interface": {"5 Å": 0.06, "8 Å": 0.05, "10 Å": 0.05, "13 Å": 0.03, "16 Å": 0.03}}, "PBEsol": {"oxide_edges_nearest_the_defect_in_the_clean_stack_eV": {"valence": -2.79, "conduction": 1.1}, "those_edges_as_the_layer_of_defects_shifts_them_eV": {"valence": -2.74, "conduction": 1.15}, "peaks_that_it_adds_in_that_gap": [{"eV": -2.4, "state": "filled", "states_on_the_near_atoms": 0.5, "mostly_on": ["H314", "O302"]}], "bader_electrons_gained_by_the_electrode": 0.62, "bader_charges": {"H314": -0.47, "Ta116": 2.07, "Hf173": 2.58}, "their_changes_from_the_clean_stack": {"Ta116": -0.28, "Hf173": -0.05}, "spin_on_the_near_atoms_muB": 0.0, "shift_of_the_oxide's_bands_eV_by_distance_from_that_interface": {"5 Å": 0.05, "8 Å": 0.05, "10 Å": 0.05, "13 Å": 0.03, "16 Å": 0.03}}}, "run_times": ["search of the defect's forms with the learned potential PET-MAD (313 atoms): 619 s on 16 vCPUs (Intel Xeon).", "relaxation with r²SCAN, 5 runs (313 atoms): 172 to 3,666 s each on 32 vCPUs (AMD EPYC, Intel Xeon).", "single point with r²SCAN, 3 runs (313 atoms): 462 to 3,904 s each on 32 vCPUs (AMD EPYC, AMD EPYC 9755).", "relaxations with a learned potential, and not DFT (313 atoms): 14 s on one shared H100.", "single point with r²SCAN (313 atoms): 26 s on one H100.", "single point with HSE06 (313 atoms): 318 s on one H200.", "single point with HSE06 (313 atoms): 458 s on one H100.", "single point with LAK (313 atoms): 1,444 s on 32 vCPUs (AMD EPYC).", "single point with LAK (313 atoms): 97 s on one H100.", "single point with PBEsol (313 atoms): 758 s on 32 vCPUs (AMD EPYC).", "single point with PBEsol (313 atoms): 52 s on one H100."]}